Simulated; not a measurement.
{"material": "P2₁/m MoTe₂(001) on Fm-3m ScSb(100)", "family": "joints between two conductors", "design": {"substrate": "ScSb", "film": "MoTe2 P2_1/m", "fit": 1}, "method": "One abrupt interface between two stoichiometric slabs in vacuum, at 0 K, with the film strained to the substrate. Indices are on the axes of each space group's standard setting. Each crystal was relaxed beforehand in r²SCAN+rVV10 in VASP. The learned potential PET-MAD ranked its faces and endings, and with D3 chose the arrangement, and but for magnetic metals and some other magnets set the film's thinning and inner displacements and each slab's far face, which DFT holds as they are. r²SCAN+rVV10 in our DFT code (PAW, 480 eV, dipole correction) relaxed up to 6 Å on each side of the interface, and the same atoms of each slab alone, for up to three pairs of endings. The values are those of the pair with the highest work of separation less the cost of its two cuts, which is the potential's less what the bare slabs gain in DFT.", "check_against_measurements": {"summary": "The works were compared with published values for 30 pairs. The 6 pairs of solid elements, whose values rest on estimated surface energies, were 0.27 J/m² off (root mean square), but the 24 of a metal on a carbide, nitride or boride, mostly measured as liquid drops and then raised by 28% (the median by which the solid metals' calculated surface energies exceed their liquids' measured surface tensions), were 1.3 J/m² too high on average, and their differences hardly beat predicting none (1.15 against 1.26 J/m²). The work functions of 41 faces, nearly all of elements, were 0.31 eV off, and 0.11 eV too low on average. Works between other compounds, and the distance, are unchecked. About a fifth of the library was added after this comparison: most of its magnets, ordered alloys and semimetals, every crystal of over 24 atoms, and those with Pr, Nd or a noble gas.", "properties": {"work of separation": {"bar": "missed, with an error in a change of 1.18 J/m², against a bar of 0.45 and 1.44 for predicting no change", "least_change_taken_as_resolved": "1.45 J/m²"}, "contact potential": {"bar": "missed, with an error in a change of 0.41 eV, against a bar of 0.30 and 0.82 for predicting no change", "least_change_taken_as_resolved": "0.45 eV"}}}, "warnings": ["Nothing tests how far the two crystals would react in time, or whether this interface could be grown. Other faces, endings or oxygen contents can give very different values."], "caution": "Some of these results are doubtful; see the notes after them.", "substrate": {"formula": "ScSb", "space_group": "Fm-3m", "lattice_lengths_A": [5.872, 5.872, 5.872], "face": "(100)", "cells_in_the_ending": 1, "outer_planes_before_relaxing": "ScSb, ScSb at 2.9 Å", "on_the_relaxed_bare_face": "each element's outermost atom lies at a depth of 0.0 Å for Sb and 0.3 Å for Sc", "bare_work_function_eV": 4.31}, "film": {"formula": "MoTe2", "space_group": "P2_1/m", "lattice_lengths_A": [6.331, 3.497, 14.167], "face": "(001)", "cells_in_the_ending": 1, "outer_planes_before_relaxing": "Te, Te at 0.6 Å, Mo₂ at 2.1 Å", "on_the_relaxed_bare_face": "each element's outermost atom lies at a depth of 0.0 Å for Te and 1.9 Å for Mo", "note": "The lattice lengths are the unstrained crystal's, and the bare levels the strained film's.", "bare_work_function_eV": 4.67}, "fit": "7 cells of MoTe₂(001) on 9 of ScSb(100), with [130] along [011], in 155.1 Å² and 156 atoms; the film is strained by +2.8% and −2.6% in the plane and +0.3% along its normal", "values": {"work_of_separation_J_per_m2": 0.36, "shortest_distance_across_A": 3.11, "contact_potential_eV": 0.35}, "standard_errors": {"contact_potential_eV": 0.01, "shortest_distance_across_A": 0.01}, "definitions": {"work_of_separation_J_per_m2": "The energy to part the interface into two relaxed slabs, with the film still strained.", "shortest_distance_across_A": "The shortest distance between an atom of the substrate and one of the film.", "contact_potential_eV": "The film's work function less the substrate's, on the bare faces that join.", "standard_errors": "Rough allowances for tied endings, a field in a slab, charge in r²SCAN's bands or a semimetal's gap on the k-mesh. They aren't statistical, and leave out the method's own error."}, "search": ["the learned potential PET-MAD, with D3's dispersion, relaxed 32 placings of 2 pairs of endings, and has a work of separation of 0.51 J/m² for this one", "ScSb ends, before relaxing and in one cell of its face, in ScSb, ScSb at 2.9 Å", "MoTe₂ ends, before relaxing and in one cell of its face, in Te, Te at 0.6 Å, Mo₂ at 2.1 Å"], "other_endings": ["in the same DFT with MoTe₂ ending in another arrangement of the same planes, which ranks 0.01 J/m² behind: contact potential +0.38 eV and work of separation 0.35 J/m², with a bare work function of 4.69 eV for MoTe₂ and Te–Sc nearest across (its joined cell's furthest atom, of Mo, moved 0.27 Å)", "another pair of endings ties with the first, in this ranking or in the potential's alone, so its values could have come first"], "bonding": "shortest distance across 3.11 Å (Te–Sc, the film's atom first); contacts within 1.17 times their covalent radii and 0.7 Å of both atoms' shortest: Te–Sc 3.2 per nm² at 3.11–3.35 Å", "structure": {"cell_A": [[-12.456, 0.0, 0.0], [-4.152, -12.456, 0.0], [0.0, 0.0, 36.0]], "symbols": "Sc Sb Sc Sb Sc Sb Sc Sb Sc Sb Sc Sb Sc Sb Sc Sb Sc Sb Sc Sb Sc Sb Sc Sb Sc Sb Sc Sb Sc Sb Sc Sb Sc Sb Sc Sb Sc Sb Sc Sb Sc Sb Sc Sb Sc Sb Sc Sb Sc Sb Sc Sb Sc Sb Sc Sb Sc Sb Sc Sb Sc Sb Sc Sb Sc Sb Sc Sb Sc Sb Sc Sb Te Te Mo Mo Te Te Te Te Mo Mo Te Te Te Te Mo Mo Te Te Te Te Mo Mo Te Te Te Te Mo Mo Te Te Te Te Mo Mo Te Te Te Te Mo Mo Te Te Te Te Mo Mo Te Te Te Te Mo Mo Te Te Te Te Mo Mo Te Te Te Te Mo Mo Te Te Te Te Mo Mo Te Te Te Te Mo Mo Te Te Te Te Mo Mo Te Te", "substrate_atoms": 72, "positions_from_the_learned_potential_A": [[-10.38, -6.22, 6.82], [-12.46, -8.3, 6.52], [-12.45, -8.3, 9.56], [-10.38, -6.22, 9.65], [-10.38, -6.23, 12.61], [-12.46, -8.3, 12.54], [-12.45, -8.32, 15.46], [-10.39, -6.2, 15.63], [-10.38, -2.07, 6.82], [-12.46, -4.15, 6.52], [-12.45, -4.15, 9.56], [-10.38, -2.07, 9.65], [-10.38, -2.07, 12.53], [-12.45, -4.15, 12.51], [-12.49, -4.14, 15.41], [-10.37, -2.07, 15.46], [-6.23, -6.22, 6.82], [-8.3, -8.3, 6.52], [-8.3, -8.3, 9.56], [-6.23, -6.22, 9.65], [-6.23, -6.23, 12.55], [-8.31, -8.29, 12.52], [-8.32, -8.26, 15.46], [-6.25, -6.27, 15.46], [-6.23, -2.07, 6.82], [-8.3, -4.15, 6.52], [-8.3, -4.15, 9.56], [-6.23, -2.07, 9.65], [-6.23, -2.07, 12.58], [-8.31, -4.15, 12.49], [-8.28, -4.14, 15.37], [-6.19, -2.07, 15.53], [-10.38, -10.37, 6.82], [-12.46, -12.45, 6.52], [-12.45, -12.45, 9.56], [-10.38, -10.38, 9.65], [-10.38, -10.38, 12.53], [-12.46, -12.45, 12.53], [-8.26, -0.01, 15.46], [-10.36, -10.4, 15.41], [-2.08, -6.22, 6.82], [-4.15, -8.3, 6.52], [-4.15, -8.3, 9.56], [-2.08, -6.22, 9.65], [-2.08, -6.22, 12.55], [-4.15, -8.31, 12.52], [-4.16, -8.34, 15.43], [-2.09, -6.2, 15.47], [-2.08, -2.07, 6.82], [-4.15, -4.15, 6.52], [-4.15, -4.15, 9.56], [-2.08, -2.07, 9.65], [-2.08, -2.07, 12.59], [-4.16, -4.15, 12.5], [-4.17, -4.17, 15.41], [-2.11, -2.09, 15.56], [-6.23, -10.37, 6.82], [-8.3, -12.45, 6.52], [-8.3, -12.45, 9.56], [-6.23, -10.38, 9.65], [-6.24, -10.38, 12.57], [-4.15, -0.0, 12.5], [-8.3, -12.43, 15.41], [-6.24, -10.35, 15.5], [-14.53, -10.37, 6.82], [-4.15, -12.45, 6.52], [-16.61, -12.45, 9.56], [-14.53, -10.38, 9.65], [-14.52, -10.38, 12.63], [-4.15, -12.45, 12.51], [-4.19, -12.45, 15.41], [-14.52, -10.4, 15.68], [-12.66, -11.26, 29.48], [-12.35, -7.69, 28.91], [-14.49, -10.96, 27.53], [-11.71, -9.93, 27.34], [-9.7, -0.75, 25.99], [-13.54, -9.63, 25.39], [-11.49, -0.3, 22.55], [-12.33, -11.12, 22.04], [-9.58, -0.72, 20.67], [-12.93, -8.91, 20.54], [-14.41, -10.91, 19.25], [-11.28, -9.07, 18.44], [-12.07, -4.14, 29.48], [-11.76, -0.57, 28.91], [-1.45, -3.84, 27.53], [-11.11, -2.81, 27.34], [-13.26, -6.08, 25.99], [-12.95, -2.51, 25.39], [-2.63, -5.72, 22.56], [-11.78, -3.88, 21.93], [-13.23, -5.99, 20.66], [-12.65, -1.61, 20.51], [-1.39, -3.77, 19.07], [-10.69, -2.11, 18.75], [-5.54, -0.58, 29.48], [-9.39, -9.47, 28.91], [-7.38, -0.28, 27.53], [-8.74, -11.71, 27.34], [-6.73, -2.52, 25.99], [-10.58, -11.41, 25.39], [-8.46, -2.19, 22.56], [-5.29, -0.4, 21.82], [-6.74, -2.42, 20.46], [-10.19, -10.62, 20.32], [-7.44, -0.22, 18.9], [-8.32, -11.05, 18.42], [-9.1, -5.92, 29.48], [-8.79, -2.35, 28.91], [-10.94, -5.62, 27.53], [-8.15, -4.59, 27.34], [-10.29, -7.86, 25.99], [-9.98, -4.29, 25.39], [-12.02, -7.44, 22.59], [-8.77, -5.82, 21.97], [-10.25, -7.79, 20.55], [-9.33, -3.64, 20.48], [-10.91, -5.55, 19.15], [-7.71, -3.84, 18.38], [-3.17, -9.48, 29.48], [-2.86, -5.91, 28.91], [-5.0, -9.18, 27.53], [-14.67, -8.15, 27.34], [-4.36, -11.42, 25.99], [-4.05, -7.85, 25.39], [-6.23, -11.06, 22.47], [-15.38, -9.23, 21.95], [-4.37, -11.25, 20.58], [-3.68, -6.99, 20.4], [-4.95, -9.07, 18.93], [-14.16, -7.44, 18.65], [-2.58, -2.36, 29.48], [-6.42, -11.25, 28.91], [-4.41, -2.06, 27.53], [-1.62, -1.03, 27.34], [-3.77, -4.3, 25.99], [-3.46, -0.73, 25.39], [-5.61, -3.95, 22.41], [-2.38, -2.17, 22.02], [-3.69, -4.25, 20.58], [-2.89, -0.02, 20.33], [-4.36, -2.04, 19.0], [-1.0, -0.16, 18.42], [-6.14, -7.7, 29.48], [-5.83, -4.13, 28.91], [-7.97, -7.4, 27.53], [-5.18, -6.37, 27.34], [-7.33, -9.64, 25.99], [-7.02, -6.07, 25.39], [-9.1, -9.34, 22.4], [-5.94, -7.53, 21.87], [-7.26, -9.62, 20.43], [-6.51, -5.31, 20.27], [-7.96, -7.41, 18.88], [-4.61, -5.48, 18.38]], "relaxed_positions_A": [[-10.38, -6.22, 6.82], [-12.46, -8.3, 6.52], [-12.45, -8.3, 9.56], [-10.38, -6.22, 9.65], [-10.38, -6.23, 12.59], [-12.46, -8.3, 12.54], [-12.44, -8.31, 15.49], [-10.4, -6.19, 15.6], [-10.38, -2.07, 6.82], [-12.46, -4.15, 6.52], [-12.45, -4.15, 9.56], [-10.38, -2.07, 9.65], [-10.38, -2.07, 12.53], [-12.46, -4.15, 12.5], [-12.5, -4.14, 15.39], [-10.38, -2.07, 15.45], [-6.23, -6.22, 6.82], [-8.3, -8.3, 6.52], [-8.3, -8.3, 9.56], [-6.23, -6.22, 9.65], [-6.24, -6.23, 12.56], [-8.31, -8.29, 12.53], [-8.32, -8.25, 15.49], [-6.25, -6.25, 15.48], [-6.23, -2.07, 6.82], [-8.3, -4.15, 6.52], [-8.3, -4.15, 9.56], [-6.23, -2.07, 9.65], [-6.23, -2.07, 12.58], [-8.31, -4.15, 12.5], [-8.27, -4.12, 15.41], [-6.19, -2.06, 15.52], [-10.38, -10.37, 6.82], [-12.46, -12.45, 6.52], [-12.45, -12.45, 9.56], [-10.38, -10.38, 9.65], [-10.38, -10.37, 12.54], [-12.46, -12.44, 12.53], [-8.27, -0.02, 15.48], [-10.37, -10.38, 15.43], [-2.08, -6.22, 6.82], [-4.15, -8.3, 6.52], [-4.15, -8.3, 9.56], [-2.08, -6.22, 9.65], [-2.09, -6.22, 12.54], [-4.15, -8.31, 12.52], [-4.17, -8.35, 15.43], [-2.11, -6.21, 15.44], [-2.08, -2.07, 6.82], [-4.15, -4.15, 6.52], [-4.15, -4.15, 9.56], [-2.08, -2.07, 9.65], [-2.09, -2.07, 12.58], [-4.16, -4.14, 12.51], [-4.18, -4.19, 15.43], [-2.13, -2.09, 15.54], [-6.23, -10.37, 6.82], [-8.3, -12.45, 6.52], [-8.3, -12.45, 9.56], [-6.23, -10.38, 9.65], [-6.24, -10.38, 12.57], [-4.16, 0.0, 12.51], [-8.31, -12.41, 15.43], [-6.25, -10.35, 15.49], [-14.53, -10.37, 6.82], [-4.15, -12.45, 6.52], [-16.61, -12.45, 9.56], [-14.53, -10.38, 9.65], [-14.53, -10.38, 12.6], [-4.15, -12.45, 12.52], [-4.22, -12.46, 15.44], [-14.54, -10.4, 15.64], [-12.66, -11.3, 29.69], [-12.36, -7.73, 29.12], [-14.5, -11.01, 27.74], [-11.71, -9.97, 27.54], [-9.7, -0.79, 26.2], [-13.55, -9.67, 25.6], [-11.44, -0.31, 22.68], [-12.31, -11.07, 22.07], [-9.56, -0.73, 20.79], [-12.99, -8.82, 20.62], [-14.35, -10.89, 19.28], [-11.29, -9.08, 18.53], [-12.07, -4.19, 29.69], [-11.76, -0.61, 29.12], [-1.45, -3.89, 27.74], [-11.12, -2.86, 27.54], [-13.26, -6.13, 26.2], [-12.95, -2.56, 25.6], [-2.54, -5.68, 22.65], [-11.7, -3.86, 22.04], [-13.15, -5.99, 20.74], [-12.58, -1.58, 20.6], [-1.29, -3.75, 19.18], [-10.63, -2.08, 18.8], [-5.55, -0.63, 29.69], [-9.39, -9.51, 29.12], [-7.38, -0.33, 27.74], [-8.75, -11.75, 27.54], [-6.74, -2.57, 26.2], [-10.58, -11.45, 25.6], [-8.35, -2.18, 22.66], [-5.23, -0.4, 21.93], [-6.62, -2.46, 20.56], [-10.11, -10.6, 20.39], [-7.35, -0.22, 19.04], [-8.27, -11.05, 18.46], [-9.11, -5.96, 29.69], [-8.8, -2.39, 29.12], [-10.94, -5.67, 27.74], [-8.15, -4.64, 27.54], [-10.3, -7.91, 26.2], [-9.99, -4.34, 25.6], [-11.97, -7.42, 22.69], [-8.75, -5.8, 22.04], [-10.26, -7.77, 20.64], [-9.26, -3.59, 20.55], [-10.82, -5.51, 19.21], [-7.65, -3.85, 18.45], [-3.17, -9.52, 29.69], [-2.87, -5.95, 29.12], [-5.01, -9.23, 27.74], [-14.68, -8.19, 27.54], [-4.36, -11.47, 26.2], [-4.06, -7.89, 25.6], [-6.13, -11.04, 22.58], [-15.35, -9.24, 22.09], [-4.26, -11.29, 20.68], [-3.49, -7.02, 20.47], [-4.81, -9.08, 19.02], [-14.07, -7.39, 18.63], [-2.58, -2.41, 29.69], [-6.43, -11.29, 29.12], [-4.42, -2.11, 27.74], [-1.63, -1.08, 27.54], [-3.77, -4.35, 26.2], [-3.46, -0.78, 25.6], [-5.53, -3.95, 22.54], [-2.34, -2.14, 22.1], [-3.64, -4.24, 20.67], [-2.86, 0.04, 20.41], [-4.26, -2.03, 19.07], [-0.96, -0.16, 18.5], [-6.14, -7.74, 29.69], [-5.83, -4.17, 29.12], [-7.97, -7.45, 27.74], [-5.19, -6.42, 27.54], [-7.33, -9.69, 26.2], [-7.02, -6.12, 25.6], [-9.01, -9.29, 22.46], [-5.87, -7.54, 21.92], [-7.13, -9.66, 20.5], [-6.46, -5.3, 20.37], [-7.92, -7.41, 18.98], [-4.55, -5.5, 18.49]], "largest_force_eV_per_A": 0.082}, "notes_on_the_results": {"warnings": ["MoTe₂ has few states at its Fermi level, which its faces, strain or doping can therefore move, and it's calculated without spin–orbit coupling."]}, "run_times": ["structure search with the learned potential PET-MAD and D3 (156 atoms): 160 s on 16 vCPUs (AMD EPYC).", "r²SCAN+rVV10 relaxation of a slab in our DFT code, 5 runs (72 to 156 atoms): 45 to 1,894 s each on 16 vCPUs (AMD EPYC, Intel Xeon).", "r²SCAN+rVV10 single point of a slab in our DFT code, 2 runs (156 atoms): 350 to 430 s each on 60 vCPUs (AMD EPYC).", "r²SCAN+rVV10 single point of a slab in our DFT code, 3 runs (72 to 84 atoms): 93 to 474 s each on 16 vCPUs (AMD EPYC, Intel Xeon)."]}